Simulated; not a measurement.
{"formula": "Sc2W3O12", "space_group": "Pbcn", "property": "effective masses", "method": {"name": "r²SCAN without spin–orbit coupling or phonons, as the bare bands' conductivity masses, averaged over each edge's carriers at 300 K", "program": "The DFT code and BoltzTraP2 26.3.1", "known_error": "We have no test on bands as narrow as its holes', whose masses depend strongly on the functional, and whose real carriers often hop as small polarons, while in our tests the electrons' masses of 12 semiconductors were 8% off HSE06's."}, "notes": ["A carrier's mass is the harmonic mean over directions.", "The distance to the next band is the least at one k-point, among the states within 0.1 eV of the edge.", "Coordinates of k are in the reciprocal axes of the conventional cell.", "The remaining notes are on the crystal's structure and ground state.", "In a wide-gap oxide of Ti, V, Nb, Ta, Mo or W, the gap in r²SCAN is typically 0 to 15% below the measured edge of absorption, by our tests."], "structure": {"cell": {"a": 13.364, "b": 9.622, "c": 9.718}, "sites": [["Sc", "8d", 0.1189, 0.2493, 0.0342], ["W", "4c", 0, 0.9756, 0.25], ["W", "8d", 0.1444, 0.3959, 0.3808], ["O", "8d", 0.0275, 0.3215, 0.4246], ["O", "8d", 0.0603, 0.13, 0.8743], ["O", "8d", 0.0905, 0.0828, 0.1691], ["O", "8d", 0.1397, 0.4219, 0.9081], ["O", "8d", 0.1692, 0.3634, 0.2044], ["O", "8d", 0.2393, 0.3213, 0.4852]], "relaxed_in": "r²SCAN", "starting_structure": "a calculated one from the Open Quantum Materials Database"}, "values": {"electron_mass_mₑ": 1.5, "electron_masses_by_direction_mₑ": {"along b": 1.1, "along c": 1.1, "along a": 15}, "electron_density_of_states_mass_mₑ": 2.9, "effective_density_of_conduction_states_at_300_K_per_cm3": 1.3e+20, "conduction_bottom_at": "zone-boundary point k = (0, 0.5, 0)", "distance_to_the_next_conduction_band_eV": 0.0, "hole_mass_mₑ": 6.8, "hole_masses_by_direction_mₑ": {"along b": 5.5, "along c": 5.8, "along a": 11}, "hole_density_of_states_mass_mₑ": 6.4, "effective_density_of_valence_states_at_300_K_per_cm3": 4.1e+20, "valence_top_at": "Γ", "distance_to_the_next_valence_band_eV": 0.0}, "ground_state": {"method": "r²SCAN", "program": "dft", "energy_above_hull_meV_per_atom": 0, "magnetic_order": "none"}, "notes_on_the_results": {"notes": ["Two bands meet at the conduction bottom, to within 5 meV."]}, "run_times": {"this_property": ["r²SCAN single point with band energies, 7 runs (68 atoms, 8 k-points): from 25 s (bands at 16 k-points) to 3.4 min (bands at 239 k-points) on 16 vCPUs (AMD EPYC), summing to 18 min.", "BoltzTraP2, band interpolation and Boltzmann transport (68 atoms, 38 bands, 339 irreducible k-points): 6 s on 4 vCPUs (AMD EPYC).", "Together these used 4.7 vCPU-hours."]}}